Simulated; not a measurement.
{"formula": "Ti6SnN", "space_group": "R-3m", "property": "relaxed structure and formation energy", "method": {"name": "r²SCAN", "program": "dft", "known_error": "On alloys and other crystals with few anions or none in our tests, it missed measured formation enthalpies by 0.05 eV per atom and volumes by 1.5% on average. Its competing phases and elements may have used any of our builds. Put on one zero, their energies agreed within 0.13 meV per atom in nine of ten, but about one magnetic run in fifty ended in another state."}, "notes": ["A learned potential took the relaxation's first steps, and DFT finished it. No distortion of lower symmetry was looked for, except any that an order of spins or orbitals brings, so the crystal may be unstable against one.", "The values with spin–orbit coupling rest on a further run, with no atom moved. All the others leave it out.", "The hull is built from a list of measured and predicted phases of these elements, in the same method. Most of those were relaxed by a learned potential and then loosely by DFT, which in a few left the potential's cell as it was.", "In our tests the cohesive energies of 22 transition metals missed by 0.4 eV per atom on average, and a compound carries its elements' errors in proportion.", "The states at the Fermi level are averaged over about 0.1 eV.", "The formation energy is relative to ω-Ti (lower in r²SCAN than its usual form), grey Sn and N₂ molecules.", "Our list of phases has no other structure of this formula, so none was compared."], "values": {"formation_energy_eV_per_atom": -0.653, "energy_above_hull_meV_per_atom": 66, "cohesive_energy_eV_per_atom": 5.17, "band_gap_eV": 0.0, "states_at_fermi_level_per_eV_per_atom": 0.46, "unenhanced_sommerfeld_coefficient_mJ_per_K2_per_mol_of_atoms": 1.07, "density_g_per_cm3": 5.42, "volume_Å3_per_atom": 16.08, "magnetic_order": "none", "formation_energy_with_spin_orbit_eV_per_atom": -0.653, "band_gap_with_spin_orbit_eV": 0.0, "states_at_fermi_level_with_spin_orbit_per_eV_per_atom": 0.46, "dimensions_of_bonding": 3, "is_polar": false, "nearest_neighbours_Å": {"Ti–N": 2.06, "Ti–Sn": 2.85}, "neighbours": {"Ti": "1 N at 2.06 Å, 11 Ti at 2.73 to 3.40 Å and 2 Sn at 2.85 and 3.01 Å", "Sn": "12 Ti (6 at 2.85 and 6 at 3.01 Å) [distorted icosahedron]", "N": "6 Ti at 2.06 Å [NTi₆ octahedron, angles 83 to 97°]"}, "lowest_mixture_of_other_formulas": [{"formula": "Ti3Sn", "space_group": "Pm-3n", "share_of_atoms": 0.5, "formation_energy_eV_per_atom": -0.344, "structure_is_by_analogy": true}, {"formula": "Ti2N", "space_group": "P4_2/mnm", "share_of_atoms": 0.375, "formation_energy_eV_per_atom": -1.458, "structure_is_from": "the Materials Project"}, {"formula": "Ti", "share_of_atoms": 0.125}], "energy_above_that_mixture_meV_per_atom": 66}, "structure": {"cell": {"a": 8.018, "c": 6.933}, "sites": [["Ti", "18h", 0.128, 0.872, 0.6495], ["Sn", "3a", 0, 0, 0], ["N", "3b", 0, 0, 0.5]], "relaxed_in": "r²SCAN", "before_relaxation": {"source": "a calculated one from the Alexandria database", "space_group": "R-3m", "cell": {"a": 8.053, "c": 6.962}, "sites": [["Ti", "18h", 0.1279, 0.8721, 0.6495], ["Sn", "3a", 0, 0, 0], ["N", "3b", 0, 0, 0.5]]}}, "notes_on_the_results": {"notes": ["No lower state came from starting with parallel spins."]}, "run_times": {"relaxation_and_ground_state": ["The learned potential PET-MAD, first guess at the structure, which DFT may not use (8 atoms): 13 s on 4 vCPUs (Intel Xeon).", "r²SCAN single point, 5 runs (8 atoms): from 4 s (7×7×7 k-mesh, light settings) to 9 s (800 k-points) on 4 vCPUs (AMD EPYC), summing to 36 s.", "r²SCAN relaxation (8 atoms, 7×7×7 k-mesh, 6 steps): 8 s on 16 vCPUs (AMD EPYC).", "r²SCAN single point with band energies (8 atoms, 350 k-points, bands at 185 k-points): 7 s on 16 vCPUs (AMD EPYC).", "r²SCAN single point with density of states (8 atoms, 175 k-points, 1,400-point k-mesh for the density of states): 9 s on 4 vCPUs (AMD EPYC).", "r²SCAN+SOC single point with density of states (8 atoms, 175 k-points, 1,400-point k-mesh for the density of states): 17 s on 16 vCPUs (AMD EPYC).", "Together these used 12 vCPU-minutes."]}}